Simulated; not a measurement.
{"formula": "GaAl3N4", "space_group": "Pm", "property": "point defect", "of": {"defect": "Si on Al's site", "site": ["Al", "1b", 0.9992, 0.5, 0.4989]}, "method": {"name": "HSE06 supercell at one k-point, with the atoms held where r²SCAN left them after a search in PBEsol, and corrected for its size", "program": "VASP 6.6.1, with our DFT code for the band gap and the permittivities, and pydefect 0.10.1 for the correction", "known_error": "Twenty donors' levels were 0.13 eV from measured ones on average, but the eight deeper than 0.1 eV were 0.3 off and the worst 1.2."}, "notes": ["Only the nearest neighbours are listed, so longer bonds may be left out.", "The remaining notes are on the crystal's structure and ground state.", "The gap in r²SCAN is typically 20 to 30% too narrow, by our tests."], "caution": "Some of these results are doubtful; see the notes after them.", "structure": {"cell": {"a": 5.038, "b": 3.125, "c": 5.411, "beta": 90.04}, "sites": [["Ga", "1a", 0, 0, 0], ["Al", "1a", 0.4985, 0, 0.3346], ["Al", "1b", 0.4988, 0.5, 0.8313], ["Al", "1b", 0.9992, 0.5, 0.4989], ["N", "1a", 0.3888, 0, 0.9999], ["N", "1a", 0.8761, 0, 0.3403], ["N", "1b", 0.3768, 0.5, 0.4991], ["N", "1b", 0.8741, 0.5, 0.8255]], "relaxed_in": "r²SCAN", "starting_structure": "a calculated one from the Materials Project"}, "values": {"host_band_gap_eV": 4.93, "stable_charges": [1, 0], "transition_levels": [{"charges": "+1/0", "above_valence_band_eV": 4.88, "below_conduction_band_eV": 0.05, "kind": "shallow donor"}]}, "ground_state": {"method": "r²SCAN", "program": "our DFT code", "energy_above_hull_meV_per_atom": 4, "magnetic_order": "none"}, "notes_on_the_results": {"notes": ["Charges from +1 to −1 were calculated, in a supercell of 64 atoms whose images lie 9.7 Å apart. There, at one mean-value k-point, away from Γ, VASP relaxed eleven defect structures with PBEsol, and then, with r²SCAN, the best at each charge that the defect held. A relaxation stops, often at its first step in the second functional, once it is predicted to gain under 4 meV more in the first or 8 meV in the second, and that gain is counted. One that runs out of steps may have up to 50 meV left. The size correction (after Kumagai and Oba) uses a static permittivity of 8.1 to 9.4 by axis. Of three sites it is on the one that is lowest at a charge of +1, by 0.09 and 0.16 eV in PBEsol. Its other charges were started only there, and on another site its levels may differ.", "VASP then ran HSE06 on two of the defect's structures and on the perfect cell, with the atoms held. Those are the states that were stable in r²SCAN or might become so, and the hybrid hasn't tested any other charge. The valence-band top is the perfect cell's highest level, moved by r²SCAN's step from its k-point to the true top, and the gap of 4.9 eV is HSE06's by our DFT code.", "As the Fermi level rises through the gap, the defect's charge goes from +1 to 0. (+1/0) is shallow: no deeper state of its electron was found, and a hydrogen-like model with a calculated band mass of 0.29 free-electron masses binds it by roughly 0.054 eV. No negative state was found to be stable in the gap.", "Counting from the valence-band top, the study from r²SCAN's energies, in the same gap, has (+1/0) shallow, about 0.054 eV from the conduction-band bottom by a hydrogen-like model.", "At a charge of +1, it has 4 N at 1.78 Å, where Al had 4 N at 1.88 to 1.90 Å.", "In HSE06 some of the charge is in a band at a charge of 0, so that state is left out.", "These further numbers aren't settled. A state at a charge of 0 isn't counted, since some of the charge is in a band. If it is counted, then by HSE06's own states, at +1 and 0, (+1/0) lies 0.43 eV inside the conduction band. The energy of so spread an electron depends on the cell. At its one k-point, the perfect crystal's lowest empty level lies 0.97 eV above the conduction-band bottom, and the electron gains up to 0.19 eV by exchange with itself.", "A shallow level's depth isn't the hybrid's own, since the model takes its mass and permittivity from the study in r²SCAN. HSE06 often makes so wide a gap too narrow, by a few tenths of an eV or, in the widest, by over 2 eV, so levels may lie further from one edge or both than is given, and one just inside the true gap may be missed.", "Another form of this crystal is 3 meV per atom lower, so this one may be unstable to a distortion that this supercell can't hold."]}, "run_times": {"this_property": ["Our DFT code, r²SCAN single point (8 atoms, 108 k-points): 5 s on 4 vCPUs (AMD EPYC 9R45).", "Our DFT code, HSE06 single point with band energies (8 atoms, 72 k-points, bands at 2 k-points): 32 s on 16 vCPUs (Intel Xeon).", "Our DFT code, r²SCAN single point with band energies (8 atoms, 216 k-points, bands at 4 k-points): 9 s on 4 vCPUs (Intel Xeon Platinum 8375C).", "Our DFT code, r²SCAN DFPT Γ-point phonons, permittivity and Born charges with their ground state (8 atoms, 108 k-points, further k-points of its own for the field's response): 11 s on 16 vCPUs (Intel Xeon).", "pydefect, finite-size charge corrections, 14 runs: 2 to 3 s each on 4 vCPUs, summing to 29 s.", "Its runs, timed or not, include those on the perfect crystal, and the semilocal search for the defect's structures."]}}